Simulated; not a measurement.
{"formula": "Sr2SnSeS3", "space_group": "Ama2", "property": "large polarons", "method": {"name": "r²SCAN+rVV10, by Fröhlich's model and Feynman's solution of it, from the band masses, the Born charges and the vibrations at Γ, with the response to a field in r²SCAN", "program": "dft", "known_error": "In our tests on six simple semiconductors and halides, the electrons' coupling lay within 20% of the value that follows from measurements in five (listed by Devreese, arXiv:cond-mat/0004497) and was half of it in CuCl (whose measured phonon we took from memory), and holes, edges of d or f bands and compounds of Pb, Bi or Po weren't tested."}, "notes": ["Spin–orbit coupling is left out. Where an edge is made of the levels of Sn or Se, other than s levels, it can change that carrier's mass severalfold, and the other values change with the mass.", "Masses are in electron masses, at the polar phonons' energy from each band edge, and α is the Fröhlich coupling. The model leaves out short-range forces, which can trap a carrier whatever its α.", "Here k is in the reciprocal vectors of the cell that is given.", "The remaining notes are on the crystal's structure and ground state.", "The gap in r²SCAN+rVV10 is typically 20 to 30% too narrow, by our tests."], "structure": {"cell": {"a": 9.982, "b": 10.459, "c": 7.426}, "sites": [["Sr", "4a", 0, 0, 0], ["Sr", "4b", 0.25, 0.1976, 0.4287], ["Sn", "4b", 0.25, 0.2711, 0.9441], ["Se", "4b", 0.25, 0.0567, 0.7784], ["S", "4b", 0.25, 0.4383, 0.7232], ["S", "8c", 0.0549, 0.2684, 0.1337]], "relaxed_in": "r²SCAN+rVV10", "starting_structure": "a calculated one, made by putting other elements into a structure from the Materials Project or the Crystallography Open Database and relaxing it with the learned potential PET-OMat"}, "values": {"electron_frohlich_coupling": 1.65, "electron_polaron_binding_meV": 45, "electron_polaron_mass_m_e": 0.6, "hole_frohlich_coupling": 3.36, "hole_polaron_binding_meV": 93, "hole_polaron_mass_m_e": 4.1, "mean_longitudinal_polar_phonon_meV": 26}, "ground_state": {"method": "r²SCAN+rVV10", "program": "dft", "energy_above_hull_meV_per_atom": 42, "magnetic_order": "none"}, "notes_on_the_results": {"notes": ["ε∞ is 5.00 and ε₀ is 10.7, and 1/ε∞ − 1/ε₀, as a mean over directions, is 0.106. The longitudinal polar modes that screen most lie between 10 and 46 meV. One mean stands for them only roughly.", "Electrons, at Γ: the conductivity mass is 0.44, and α uses ⟨√m⟩² = 0.44. Summed over the polar modes, α is 1.65, and with a mean phonon of 26 meV the length √(ħ/2mω) is 18.1 Å. The polaron is bound by 44.6 meV, and its mass is 0.60.", "Holes, at the zone-boundary point k = (0, 1, 0): the conductivity mass is 1.6, and α uses ⟨√m⟩² = 1.8. Summed over the polar modes, α is 3.36, and with a mean phonon of 26 meV the length √(ħ/2mω) is 8.8 Å. The polaron is bound by 93.4 meV, and its mass is 4.1. With the band's anisotropy, the coupling is taken to add to the polaron's mass as α = 3.98 would in a round band. By direction and band, the masses run from about 0.81 to 3.3 or more, so one mass stands for them only roughly."]}, "run_times": {"this_property": ["r²SCAN+rVV10 finite-difference Γ-point phonons with their ground state (14 atoms, 48 k-points): 1.8 min on 16 vCPUs (AMD EPYC).", "r²SCAN DFPT permittivity and Born charges with their ground state (14 atoms, 48 k-points, further k-points of its own for the field's response): 13 s on 16 vCPUs (AMD EPYC).", "r²SCAN+rVV10 single point with band energies, 2 runs (14 atoms, 32 k-points, bands at 56 k-points): 10 to 17 s each on 16 vCPUs (AMD EPYC).", "r²SCAN+rVV10 single point with band energies, 2 runs (14 atoms, 32 k-points): 11 s (bands at 7 k-points) and 14 s (bands at 15 k-points) on 4 vCPUs (AMD EPYC).", "Together these used 40 vCPU-minutes."]}}